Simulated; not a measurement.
{"formula": "TiTaC2", "space_group": "P4/mmm", "property": "lattice thermal conductivity", "of": {"temperature_K": 600}, "method": {"name": "the phonons' Boltzmann equation with three-phonon, four-phonon and isotope scattering but none by electrons, and wave-like tunnelling between branches, on forces from r²SCAN", "program": "The DFT code, phono3py 4.13 and FourPhonon 1.3, with our own scripts for the force constants", "known_error": "In our test on six metals, against the lattice's part in published calculations that have the electrons' scattering, three came within 15% and three were about 2 to 4 times too high, and four carbides and nitrides that we checked for their high values were 4 to 9 times too high."}, "notes": ["The conductivity is the ordered model's. Scattering by disorder is left out, so the disordered alloy's may be several times lower, above all where it mixes unlike masses.", "The conductivity is a mean over directions, for the perfect lattice as it is at 0 K, whether or not that survives to this temperature.", "The force constants were fitted to the forces in 96 randomly displaced supercells, without the long-range forces of Born charges, which need a gap.", "In r²SCAN the crystal has no gap, or one of under 0.1 eV. Heat that electrons carry, which is most of a good metal's, is left out, and so is their scattering of phonons. In our test, InAs, InSb and black phosphorus, whose calculated gaps are under 0.1 eV, came within 13% of their measured conductivities. Cu, TiC and θ-TaN came within 15% of the lattice's part in published calculations that have that scattering, but W was 4 times as high. Al was about 2 to 3.5 times as high as published even without it. TiN, HfN, TaC and NbC, which were checked for their high values, were 4 to 9 times as high as published lattice parts.", "The strongest bonds set the cubic forces' share, which says little of a loosely held atom.", "The carriers' medians are weighted by the heat that each mode carries, and that of the free path needn't be the product of the other two. These medians follow whichever modes still carry the heat, so more scattering can raise them.", "Branches are counted from the lowest at each wavevector.", "The phonons' mesh has 3,757 wavevectors, and a listed mode's share of the heat is that of all its equivalent wavevectors together. The modes nearest Γ also stand for the longer waves that the mesh misses, so their shares, and those of the lowest frequencies, depend on the mesh.", "Tunnelling between branches is in the conductivity, and is left out of the shares of the heat and of the medians. Tunnelling isn't calculated again for any figure in grains, with one isotope or without four-phonon scattering.", "The grains' walls are taken to scatter every phonon.", "The heat capacity and the diffusivity too are the vibrations' alone.", "The supercells' electrons are smeared by 0.2 eV, which weakens any anomaly that comes from the Fermi surface.", "Wavevectors q are in the reciprocal axes of the conventional cell.", "The values leave out spin–orbit coupling."], "caution": "Some of these results are doubtful; see the notes after them.", "values": {"conductivity_W_per_m_K": 15, "conductivity_by_axis_W_per_m_K": {"a": 18, "b": 18, "c": 11}, "isotopically_pure_conductivity_W_per_m_K": 15, "conductivity_in_100_nm_grains_W_per_m_K": 9.4, "lattice_thermal_diffusivity_mm2_per_s": 4.3, "isochoric_heat_capacity_MJ_per_m3_K": 3.53, "heat_carriers": {"median_free_path_nm": 46, "median_speed_km_per_s": 3.3, "median_lifetime_ps": 13, "percent_of_heat_capacity_that_carries_half_the_heat": 1.2}, "frequency_below_which_heat_is_carried_cm-1": {"50%": 104, "90%": 284}, "percent_of_heat_by_frequency_cm-1": {"0 to 100": 48, "100 to 200": 38, "200 to 300": 5, "300 to 400": 2, "400 to 500": 0, "500 to 600": 1, "600 to 700": 5, "over 700": 1}, "percent_of_heat_by_branch": {"1": 21, "2": 30, "3": 34, "4": 3, "5": 2, "6": 2, "7 to 12": 7}, "modes_that_carry_the_most_heat": [{"branch": 3, "at": "q = (1/17, 0, 1/13)", "equivalent_wavevectors": 8, "frequency_cm-1": 63, "speed_km_per_s": 6.8, "lifetime_ps": 58, "percent_of_heat": 5.8}, {"branch": 3, "at": "q = (1/17, 0, 0)", "equivalent_wavevectors": 4, "frequency_cm-1": 47, "speed_km_per_s": 7.2, "lifetime_ps": 65, "percent_of_heat": 4.4}, {"branch": 2, "at": "q = (1/17, 1/17, 0)", "equivalent_wavevectors": 4, "frequency_cm-1": 41, "speed_km_per_s": 4.4, "lifetime_ps": 170, "percent_of_heat": 3.7}, {"branch": 1, "at": "q = (1/17, 1/17, 1/13)", "equivalent_wavevectors": 8, "frequency_cm-1": 49, "speed_km_per_s": 4.3, "lifetime_ps": 77, "percent_of_heat": 2.8}, {"branch": 1, "at": "q = (1/17, 0, 0)", "equivalent_wavevectors": 4, "frequency_cm-1": 28, "speed_km_per_s": 4.4, "lifetime_ps": 74, "percent_of_heat": 1.9}, {"branch": 2, "at": "q = (2/17, 2/17, 1/13)", "equivalent_wavevectors": 8, "frequency_cm-1": 81, "speed_km_per_s": 3.8, "lifetime_ps": 67, "percent_of_heat": 1.5}, {"branch": 3, "at": "q = (1/17, 1/17, 1/13)", "equivalent_wavevectors": 8, "frequency_cm-1": 76, "speed_km_per_s": 6.2, "lifetime_ps": 18, "percent_of_heat": 1.4}, {"branch": 3, "at": "q = (2/17, 0, 1/13)", "equivalent_wavevectors": 8, "frequency_cm-1": 97, "speed_km_per_s": 5.8, "lifetime_ps": 23, "percent_of_heat": 1.3}], "heat_capacity_weighted_anharmonic_linewidth_percent_of_frequency": 1.5, "cubic_forces_at_classical_thermal_displacements_percent_of_harmonic": 14, "four_phonon_percent_of_heat_carrying_phonons_scattering": 8, "tunnelling_percent_of_conductivity": 1}, "structure": {"cell": {"a": 3.115, "c": 4.391}, "sites": [["Ti", "1a", 0, 0, 0], ["Ta", "1d", 0.5, 0.5, 0.5], ["C", "1b", 0, 0, 0.5], ["C", "1c", 0.5, 0.5, 0]], "relaxed_in": "r²SCAN", "starting_structure": "an ordered model of a disordered alloy, made by putting other elements into a structure from the Materials Project or the Crystallography Open Database and relaxing it with the learned potential PET-OMat"}, "ground_state": {"method": "r²SCAN", "program": "dft", "energy_above_hull_meV_per_atom": 0, "magnetic_order": "none"}, "notes_on_the_results": {"notes": ["Its phonons live so long that scattering by electrons, which is left out, may well dominate. So the conductivity may be several times too high, and fall too fast with temperature.", "The conductivity would be 10% higher without four-phonon scattering, and 1% lower in the relaxation-time approximation.", "Our own correction for the longest sound waves, which phono3py's mesh samples poorly, gives 10% of the conductivity.", "A separate calculation of its harmonic spectrum, by frozen waves, found no imaginary mode at its own wavevectors."]}, "run_times": {"this_property": ["Drawing of randomly displaced supercells: 1 s on 4 vCPUs (AMD EPYC).", "r²SCAN single point, 100 runs: from 9 s (32 atoms, 48 k-points) to 43 s (32 atoms, 168 k-points) on 16 vCPUs (AMD EPYC), summing to 40 min.", "phono3py and FourPhonon, phonon Boltzmann transport with three-phonon scattering and randomly sampled four-phonon processes, after a fit of force constants to given forces (4 atoms, 3,757 three-phonon q-points): 2.6 min on 16 vCPUs (AMD EPYC).", "Together these used 11 vCPU-hours."]}}